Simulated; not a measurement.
{"formula": "K2Ag2ThS4", "space_group": "C2/m", "property": "band gap", "method": {"name": "HSE06, without phonons or spin–orbit coupling, but for the values that name the coupling", "program": "dft", "known_error": "In our tests on 80 compounds of Cu or Ag, HSE06 missed the measured gap by 0.35 eV on average, and was usually too narrow."}, "notes": ["The change that spin–orbit coupling makes to the gap is from HSE06 made self-consistent with it."], "structure": {"cell": {"a": 14.988, "b": 4.145, "c": 7.647, "beta": 110.86}, "sites": [["K", "4i", 0.1367, 0, 0.5679], ["Ag", "4i", 0.318, 0, 0.0137], ["Th", "2a", 0, 0, 0], ["S", "4i", 0.1972, 0, 0.201], ["S", "4i", 0.489, 0, 0.2426]], "relaxed_in": "r²SCAN+rVV10", "starting_structure": "a calculated one, made by putting other elements into a structure from the Materials Project or the Crystallography Open Database and relaxing it with the learned potential PET-OMat"}, "values": {"band_gap_eV": 2.34, "gap_type": "direct", "valence_top_at": "Γ", "conduction_bottom_at": "Γ", "least_direct_gap_eV": 2.34, "band_gap_with_spin_orbit_eV": 2.33, "least_direct_gap_with_spin_orbit_eV": 2.33}, "ground_state": {"method": "r²SCAN+rVV10", "program": "dft", "energy_above_hull_meV_per_atom": 0, "band_gap_eV": 1.84, "band_gap_with_spin_orbit_eV": 1.83, "magnetic_order": "none"}, "run_times": {"this_property": ["HSE06 single point with band energies (9 atoms, 48 k-points, bands at 2 k-points): 18 s on 16 vCPUs (Intel Xeon 6975P-C).", "HSE06 single point (9 atoms, 16 k-points): 12 s on 16 vCPUs (Intel Xeon).", "HSE06+SOC single point (9 atoms, 16 k-points): 43 s on 16 vCPUs (Intel Xeon).", "Together these used 19 vCPU-minutes."]}}